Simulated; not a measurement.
{"formula": "Ti3ZnC", "space_group": "Pm-3m", "property": "orbital make-up of the electronic states", "method": {"name": "r²SCAN, with Löwdin's projections of the states", "program": "our DFT code", "known_error": "In our tests on 61 crystals, our DFT code and VASP agreed within 0.05 eV on a centre and 1 point on a share nine times in ten, but another choice of orbitals often changes a share by 10 to 60% of itself, and typically moves a centre by 0.1 eV, or by 0.3 for an early metal's d and 0.7 for a metal's p."}, "notes": ["Our DFT code projects the states on free atoms' orbitals, made orthogonal by Löwdin's method, and our own script averages over energy, so counts and shares are approximate.", "A shell's centre is the mean energy of the middle 80% of its filled states, over all its element's atoms, and its marks are the means around their 10% and 90% points. Its count includes its share of the bonds, so a formally empty shell has one too.", "In our tests against measurement (in arXiv:1505.05245 and arXiv:2007.11150), r²SCAN put the d states of Zn and Cd 1.6 to 3.2 eV too high.", "Energies are from the Fermi level, and states are counted down to −17 eV. A shell may have gaps between its marks, so its centre is a mean and needn't be a level. Weight in a distant band can pull a mark far out, and the centre too.", "Densities of states are of both spins, and are converged to about 5%, except beside narrow peaks and in dips. Those at the Fermi level are averaged over about 0.1 eV, so beside a steep edge they take in its tail.", "The rest of the states lies in shells that aren't named, such as most elements' outer s, or in no orbital, as between the atoms. Most metals' empty p shells aren't projected on, so their neighbours' counts and shares take in part of that weight."], "structure": {"cell": {"a": 4.149}, "sites": [["Ti", "3c", 0, 0.5, 0.5], ["Zn", "1a", 0, 0, 0], ["C", "1b", 0.5, 0.5, 0.5]], "relaxed_in": "r²SCAN", "starting_structure": "a calculated one from the Alexandria database"}, "values": {"filled_shells": {"Ti 3d": {"electrons_per_atom": 2.9, "centre_eV": -1.99, "lower_mark_eV": -5.5, "upper_mark_eV": -0.4}, "Zn 3d": {"electrons_per_atom": 9.9, "centre_eV": -6.91, "lower_mark_eV": -7.0, "upper_mark_eV": -6.8}, "C 2p": {"electrons_per_atom": 3.5, "centre_eV": -3.76, "lower_mark_eV": -5.4, "upper_mark_eV": -2.3}}, "states_at_the_fermi_level_per_eV_per_atom": 0.59, "mean_states_per_eV_per_atom_in_ranges_from_the_fermi_level": {"−1.5 to 0 eV": 0.76, "−0.3 to 0 eV": 0.5, "0 to 0.3 eV": 0.68, "0 to 1.5 eV": 0.91}, "shares_at_the_fermi_level_percent": {"Ti 3d": 94, "C 2p": 1, "Zn 3d": 1, "the rest": 3}, "states_at_the_fermi_level_per_eV_per_atom_of_its_element": {"Ti 3d": 0.93, "Zn 3d": 0.025, "C 2p": 0.042}}, "ground_state": {"method": "r²SCAN", "program": "our DFT code", "energy_above_hull_meV_per_atom": 7, "magnetic_order": "none"}, "notes_on_the_results": {"notes": ["Within 1.5 eV of the Fermi level the density of states, per eV and atom and averaged over about 0.1 eV, is highest (2.41) at −1.10 eV. It stays above half of that from −1.23 to −1.02 eV. Within 1.5 eV of the Fermi level it is lowest (0.33) at −0.75 eV.", "The remaining notes are on the crystal's structure and ground state.", "The crystal lies 7 meV per atom above another structure of this formula, one built by analogy with a form of Ti₃NiC, in space group Cmcm."]}, "run_times": {"this_property": ["Our DFT code, r²SCAN single point with density of states (5 atoms, 9×9×9 k-mesh, 16×16×16 k-mesh for the density of states): 5 s on 4 vCPUs (AMD EPYC)."]}}